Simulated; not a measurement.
{"formula": "InTaO4", "space_group": "Cmmm", "property": "Bader charges", "method": {"name": "r²SCAN, with Bader's analysis of the density", "program": "our DFT code", "known_error": "In our tests on over 100 crystals, our DFT code's and VASP's mean charges of an element differed by 0.01 e in the median, and by about 0.3 e at most, in perchlorates, where our DFT code's match a calculation with all the electrons."}, "notes": ["A Bader charge is not an oxidation state: in a salt it's usually smaller, and in an alloy it also counts how the atoms share the space.", "Our own script averages the atoms' charges, and gives any maximum of the density on a bond between two like atoms of a non-metal or metalloid to those atoms.", "The values leave out spin–orbit coupling.", "The remaining notes are on the crystal's structure and ground state.", "In a wide-gap oxide of Ti, V, Nb, Ta, Mo or W, the gap in r²SCAN is typically 0 to 15% below the measured edge of absorption, by our tests."], "caution": "The crystal's structure or ground state is in some doubt; see the notes after the results.", "structure": {"cell": {"a": 6.754, "b": 6.981, "c": 3.144}, "sites": [["In", "2a", 0, 0, 0], ["Ta", "2c", 0.5, 0, 0.5], ["O", "4h", 0.2104, 0, 0.5], ["O", "4i", 0, 0.3185, 0]], "relaxed_in": "r²SCAN", "starting_structure": "a calculated one from the Alexandria database"}, "values": {"mean_charges_e": {"In": 2.04, "Ta": 3.05, "O": -1.27}, "mean_basin_volumes_Å3": {"In": 11.3, "Ta": 9.2, "O": 13.4}}, "ground_state": {"method": "r²SCAN", "program": "our DFT code", "energy_above_hull_meV_per_atom": 52, "magnetic_order": "none"}, "notes_on_the_results": {"notes": ["The remaining notes are on the crystal's structure and ground state.", "The crystal lies 52 meV per atom above another structure of this formula, a measured one (COD 4329321) in space group P2/c."]}, "run_times": {"this_property": ["Our DFT code, r²SCAN single point with Bader charges (6 atoms, 512 k-points): 9 s on 4 vCPUs (AMD EPYC)."]}}